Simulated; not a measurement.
{"formula": "SrIrF6", "space_group": "C2/m", "property": "band gap and magnetic moments under pressure", "method": {"name": "r²SCAN, from cells of slightly less and more volume with the shape and atoms relaxed, at 0 K", "program": "The DFT code (and the DFT code for the ground state's spin–orbit coupling)", "known_error": "In our tests of r²SCAN on nine mostly stiff crystals without moments, the gap's dE/d ln V was on average 1.0 eV from the measured one and its dE/dP 7 meV per GPa, though a soft crystal's error per GPa can be many times that, and those tests say nothing of a magnet's slopes."}, "notes": ["The slopes leave out spin–orbit coupling, which can change them.", "The remaining notes are on the crystal's structure and ground state.", "The magnetic orders were compared without spin–orbit coupling, which is strong on Ir, and can change which is lowest.", "r²SCAN can choose the wrong magnetic order, or give one to a crystal that really has none."], "caution": "Some of these results are doubtful; see the notes after them.", "values": {"gap_slope_with_pressure_meV_per_GPa": -4.8, "gap_slope_with_log_volume_eV": 0.31, "least_direct_gap_slope_with_log_volume_eV": 0.31, "log_moment_slope_with_log_volume": 0.04, "hydrostatic_bulk_modulus_GPa": 65.4}, "structure": {"cell": {"a": 6.4, "b": 7.351, "c": 4.628, "beta": 101.79}, "sites": [["Sr", "2a", 0, 0, 0], ["Ir", "2d", 0, 0.5, 0.5], ["F", "4i", 0.204, 0, 0.5648], ["F", "8j", 0.1143, 0.321, 0.7926]], "relaxed_in": "r²SCAN", "starting_structure": "a guess, made by putting other elements into another crystal's structure, and relaxing or resizing it with learned potentials"}, "ground_state": {"method": "r²SCAN", "program": "The DFT code, and the DFT code for spin–orbit coupling, in r²SCAN's locally collinear form", "energy_above_hull_meV_per_atom": 6, "band_gap_eV": 0.56, "band_gap_with_spin_orbit_eV": 0.81, "magnetic_order": "ferromagnetic", "kind_of_order_is_decided_in_this_method": false}, "notes_on_the_results": {"notes": ["With 2% less and more volume (steps of 0.02 in ln V), and the shape and atoms relaxed, in the same magnetic order, the pressure changes by +1.40 and −1.22 GPa, which is a bulk modulus of 65.4 GPa. Each 1% of volume changes a by 0.24%, b by 0.46% and c by 0.32%, and the angles too.", "The r²SCAN gap changes by −6 meV when squeezed and by +7 meV when stretched, so dE/d ln V is 0.31 eV and dE/dP is −4.8 meV per GPa.", "The gap stays direct, so the least direct gap has nearly the same slope.", "The integral of the spin density's size, which is 0.14 μB per atom, changes by −0.08% when squeezed and by +0.08% when stretched, so d ln m/d ln V is 0.04. The net moment doesn't change.", "Its elastic constants didn't settle whether the structure is mechanically stable, and these results are for it with its symmetry kept.", "A slope of under 1 eV in the volume is within the method's error, so even its sign is unsure.", "The remaining notes are on the crystal's structure and ground state.", "The crystal's relaxation began in space group R-3m with 8 atoms in the primitive cell, and didn't keep that symmetry.", "The crystal lies 6 meV per atom above another structure of this formula, one built by analogy with a form of BaIrF₆, in space group P-1.", "The magnetic order is undecided, since the lowest states are too close to rank with confidence.", "Without a U, the gap in r²SCAN of a compound with moments on an open d shell can be several times too narrow.", "Spin–orbit coupling takes the ground state's largest spin moment from 0.51 to 0.08 μB.", "The two runs' gaps are 0.84 eV with the coupling and 0.59 eV without it, and the gap that is given adds that change to the ground state's own. The spins' common axis was held where it started, and another may be lower in energy.", "With spin–orbit coupling, Ir's spin density can point many ways within each atom, and r²SCAN has no unique form for that. The run with it takes the locally collinear form, which follows the spin's direction at each point. The gap and Ir's spin can depend strongly on that choice, and on the code. The projected form, which is the DFT code's default and takes only the spin along one axis, tends to give narrower gaps, and the multicollinear form wider ones. None is known to be the most accurate."]}, "run_times": {"this_property": ["r²SCAN relaxation in a fixed cell, 9 runs (8 atoms, 392 k-points, spin-polarised): from 7 s (2 steps) to 52 s (5 steps) on 16 vCPUs, summing to 3.5 min.", "r²SCAN single point with band energies, 3 runs (8 atoms, 392 k-points, spin-polarised): from 7 s (bands at 88 k-points) to 11 s (bands at 87 k-points) on 16 vCPUs (AMD EPYC), summing to 28 s.", "Together these used 63 vCPU-minutes."]}}